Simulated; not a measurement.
{"formula": "Sr2Rh4AgSn3", "space_group": "P-4m2", "property": "Bader charges", "method": {"name": "r²SCAN, with Bader's analysis of the density", "program": "our DFT code", "known_error": "In our tests on over 100 crystals, our DFT code's and VASP's mean charges of an element differed by 0.01 e in the median, and by about 0.3 e at most, in perchlorates, where our DFT code's match a calculation with all the electrons."}, "notes": ["Sites are numbered by element in the order of the structure's list, and are given only where an element's atoms differ by 0.05 e or more.", "A Bader charge is not an oxidation state: in a salt it's usually smaller, and in an alloy it also counts how the atoms share the space.", "Our own script averages the atoms' charges, and gives any maximum of the density on a bond between two like atoms of a non-metal or metalloid to those atoms.", "Electrons between the atoms, as in an electride, count as an atom's unless the density has a maximum there.", "The values leave out spin–orbit coupling."], "values": {"mean_charges_e": {"Sr": 1.42, "Rh": -0.84, "Ag": -0.21, "Sn": 0.25}, "charges_of_unlike_sites_e": {"Rh1": -0.77, "Rh2": -0.76, "Rh3": -0.92}, "mean_basin_volumes_Å3": {"Sr": 18.7, "Rh": 23.3, "Ag": 20.3, "Sn": 22.2}}, "structure": {"cell": {"a": 4.473, "c": 10.884}, "sites": [["Sr", "2g", 0, 0.5, 0.252], ["Rh", "1a", 0, 0, 0], ["Rh", "1b", 0.5, 0.5, 0], ["Rh", "2g", 0, 0.5, 0.6359], ["Ag", "1c", 0.5, 0.5, 0.5], ["Sn", "1d", 0, 0, 0.5], ["Sn", "2g", 0, 0.5, 0.8748]], "relaxed_in": "r²SCAN", "starting_structure": "a calculated one from the Alexandria database"}, "ground_state": {"method": "r²SCAN", "program": "our DFT code", "energy_above_hull_meV_per_atom": 30, "magnetic_order": "none"}, "run_times": {"this_property": ["Our DFT code, r²SCAN single point with Bader charges (10 atoms, 384 k-points): 56 s on 4 vCPUs (Intel Xeon)."]}}